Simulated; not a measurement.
{"molecule": "ZrCl(OEt)", "what": "How chloro(ethoxo)zirconium ionises, takes up an electron and breaks into ions, in the gas", "formula": "C2H5ClOZr", "ligands": {"OEt": "ethoxo"}, "about": "Each species is calculated as one molecule in vacuum, in its lowest form found. Molecules are chosen to fill series, and some have never been made.", "series": ["The ions of MCl(OEt), in the gas", "The ions of ZrClX, in the gas", "The ions of ZrClₙ(OEt), in the gas", "The ions of ZrCl₂₋ₙ(OEt)ₙ, in the gas", "Ions by the loss of Cl from MCl(OEt), in the gas", "Ions by the loss of Cl from ZrClX, in the gas", "Ions by the loss of Cl from ZrClₙ(OEt), in the gas", "Ions by the loss of OEt from MCl(OEt), in the gas", "Ions by the loss of X from ZrClX, in the gas", "Ions by the loss of OEt from ZrClₙ(OEt), in the gas"], "method": {"program": "PySCF 2.15.1, with density fitting. Our own code converges most of its orbitals, by direct minimisation, moves the atoms, and does some of its sums in a faster order.", "structures": "Relaxed in ωB97X-D3(BJ) and def2-TZVP (def2-SVP on C and H past 12 atoms), with core potentials beyond Kr, and with diffuse s and p functions for an anion. Differences of its forces gave the harmonic vibrations. Hirshfeld's charges and spins rest on spherical, spin-restricted Hartree–Fock atoms in their ground configurations, with fractional fillings.", "search": "A neutral's shapes, conformers and spins were searched with the learned potential OrbMol-v2, and then with DFT. Each ion was relaxed in its likely spins, first in def2-SVP, from the neutral's structure, from forms that the potential proposed and, with up to 8 atoms, from stretched and bent ones. It's the lowest form that any start reached, even if its bonds changed. Other isomers weren't searched for, and may lie lower.", "energies": "Differences of single points on those structures, with all electrons and scalar relativity (X2C), in x2c-TZVPPall with diffuse s, p and d functions (on H, x2c-TZVPall with a diffuse s). Each electronic state is the lowest found in ωB97X-D3(BJ), and the other methods start from it. Open shells are unrestricted, and so is a singlet where that was found to lower it. The main method is ωB97M-V, whose VV10 term is added after convergence, and B2GP-PLYP is a double hybrid. Each species has the spin that is lowest in ωB97M-V, unless all three other functionals put another lower. PBE0, and r²SCAN more so, tend to spread a hole or an extra electron too widely, which makes such ions too stable. An anion counts only if it holds its electron, in ωB97M-V and at its own structure, since the energy of one that doesn't depends on the basis.", "CCSD(T)": "On BHandHLYP's determinant of the same state, in x2c-QZVPPall with diffuse s to f functions (on H, x2c-TZVPPall with diffuse s and p). The empty orbitals are cut to the natural ones with fillings over about 10⁻⁴, and MP2 adds the rest. The valence is correlated, with the outer core of groups 1 to 12 and the filled d shell of groups 13 and 14. It isn't extrapolated to a complete basis.", "shared_terms": "Every method's value includes the same spin–orbit shift, from two-component X2C with Boettger's screening, in a split-valence basis, with 30% exact and 70% non-collinear Slater exchange, whose spin part is scaled where a transition metal's spin would otherwise change. In tests that scaling itself lowered a state by up to 0.14 eV (2% of an ionisation energy), and which states had it isn't recorded. The shift can also miss much of a degenerate level's lowering, which matters most in small radicals of heavy metals. Adiabatic values and thresholds are for 0 K, with the same unscaled zero-point energies. Vertical ones have none. An affinity is positive where the anion lies below the neutral.", "neutrals_whose_search_was_refined_in_PBE0-D3(BJ)_in_dft": ["ZrCl", "OEt"]}, "checks_against_measurements": ["On 24 measured vertical ionisation energies of transition metals' compounds (d⁰ and d¹⁰ halides and oxides, metallocenes and two carbonyls), ωB97M-V is off by a mean of 0.22 eV (2.3%), which passes the limit of 5% that was set beforehand, as do its trends. It had no case like this one, so this counts as unchecked.", "On 23 measured adiabatic ionisation energies of transition metals' compounds (small oxides, carbonyls, Cp compounds and three monofluorides), ωB97M-V is off by a mean of 0.22 eV (2.9%), which passes the limit of 5% that was set beforehand, as do its trends. It had no case like this one, so this counts as unchecked.", "On 36 measured adiabatic electron affinities of transition metals' compounds (mostly oxides and carbonyls, with only two halides), ωB97M-V is off by a mean of 0.20 eV (9.8%), which passes the limit of 12% that was set beforehand, as do its trends. It had no case like this one, so this counts as unchecked.", "On 14 measured vertical detachment energies (two thirds of them of metal halides' closed-shell anions), ωB97M-V is off by a mean of 0.13 eV (2.7%), but that is too few to judge. It gave no value for 1 more. Its mean signed error is -2.0%, and its largest is 0.22 eV. Its differences between related molecules are 17% off, and 5 of the 5 that are clearly not zero have the right sign. The other methods' mean errors are PBE0-D3(BJ) 11.1% on 14, r²SCAN-D4 15.0% on 14, B2GP-PLYP-D3(BJ) 5.4% on 14, CCSD(T) 1.2% on 14.", "On 16 measured thresholds of dissociative ionisation (of halomethanes, three hydrides and three carbonyls), ωB97M-V is off by a mean of 0.25 eV (2.1%), which passes the limit of 3% that was set beforehand, as do its trends. It had no case like this one, so this counts as unchecked.", "Vertical affinities and the other thresholds have no check of their own."], "check_of_the_search": "120 of these molecules, of up to 25 atoms, were drawn at random and calculated again from other starts, with twice the search. Of 63 main-group ones, 59 kept their ionisation energies and adiabatic affinity within 0.05 eV (about 0.5% of an ionisation energy), and in 1 a value changed by over 0.2 eV or only one search found the ion. Of 57 with a transition metal, 54 kept their ionisation energies and adiabatic affinity within 0.05 eV (about 0.5% of an ionisation energy), and in none a value changed by over 0.2 eV or only one search found the ion.", "check_in_a_second_code": "Psi4 1.11 repeated ωB97M-V's single points for 56 small molecules drawn at random, from its own first guess and with no search for the electronic state. Of 99 adiabatic ionisation energies and affinities, 88 agree within 0.02 eV (about 0.2% of an ionisation energy, or 1% of an affinity), and 9 differ by over 0.1 eV. In 8 of those Psi4's total energies are the higher, as they would be if it stopped in a higher state. The median difference is 0.3 meV. ", "doubts": ["Some of these results are doubtful; see the notes after them."], "ionisation": {"vertical_ionisation_energy": {"eV": {"ωB97M-V": 6.61, "PBE0-D3(BJ)": 6.73, "r²SCAN-D4": 6.75, "B2GP-PLYP-D3(BJ)": 6.68, "CCSD(T)": 6.74}, "agreement": "They agree on its sign, and span 0.14 eV (2% of ωB97M-V's).", "of_which_eV": {"spin–orbit": 0.0}}, "adiabatic_ionisation_energy": {"eV": {"ωB97M-V": 6.32, "PBE0-D3(BJ)": 6.35, "r²SCAN-D4": 6.32, "B2GP-PLYP-D3(BJ)": 6.31, "CCSD(T)": 6.36}, "agreement": "They agree on its sign, and span 0.05 eV (1% of ωB97M-V's).", "of_which_eV": {"zero-point": 0.02, "spin–orbit": 0.01}}, "the_ion's_relaxation_from_the_neutral's_structure_in_ωB97M-V_eV": -0.32, "the_orbital_that_is_emptied_in_ωB97M-V": {"percent_on": {"Zr 4d": 75, "Zr 5s": 17, "beyond the free atoms' filled and partly filled shells": 6}, "rms_radius_Å": 1.5, "without_that_electron_it_is_a": "doublet"}}, "attachment": {"vertical_electron_affinity": {"eV": {"ωB97M-V": 0.95, "PBE0-D3(BJ)": 0.76, "r²SCAN-D4": 0.75, "B2GP-PLYP-D3(BJ)": 0.85, "CCSD(T)": 1.02}, "agreement": "They agree on its sign, and span 0.27 eV (28% of ωB97M-V's).", "of_which_eV": {"spin–orbit": 0.02}}, "adiabatic_electron_affinity": {"eV": {"ωB97M-V": 1.12, "PBE0-D3(BJ)": 0.87, "r²SCAN-D4": 0.87, "B2GP-PLYP-D3(BJ)": 1.04, "CCSD(T)": 1.18}, "agreement": "They agree on its sign, and span 0.31 eV (28% of ωB97M-V's).", "of_which_eV": {"zero-point": 0.02, "spin–orbit": 0.02}}, "anion's_vertical_detachment_energy": {"eV": {"ωB97M-V": 1.17, "PBE0-D3(BJ)": 0.93, "r²SCAN-D4": 0.92, "B2GP-PLYP-D3(BJ)": 1.07, "CCSD(T)": 1.2}, "agreement": "They agree on its sign, and span 0.28 eV (24% of ωB97M-V's).", "of_which_eV": {"spin–orbit": 0.02}}, "the_ion's_relaxation_from_the_neutral's_structure_in_ωB97M-V_eV": -0.15, "the_extra_electron's_orbital_in_the_relaxed_anion_in_ωB97M-V": {"percent_on": {"Zr 5s": 67, "Zr 4d": 28, "beyond the free atoms' filled and partly filled shells": 5}, "rms_radius_Å": 2.4, "without_that_electron_it_is_a": "triplet"}}, "breaking": {"a_threshold_is": "The least energy that an electron has to bring, for two parts at rest in their lowest forms. An ion can appear later than that, since no barrier or rate of breaking is calculated, and attachment happens only at the molecule's resonances, which aren't calculated either. A negative threshold means that the step gives out energy. To break a bond into neutrals or an ion pair, an electron usually has to excite the molecule first, which can take several eV more than the energy given. Only the breaks that are listed were calculated, and another, such as one within a ligand or the loss of H2 or HX, may need less.", "breaks": [{"parts": [{"species": "Zr(OEt)", "name": "ethoxozirconium", "spins": {"Zr(OEt)": "doublet", "Zr(OEt)⁺": "triplet", "Zr(OEt)⁻": "triplet"}, "in_ωB97M-V_eV": {"adiabatic ionisation energy": 5.95, "adiabatic electron affinity": 0.33}}, {"species": "Cl", "name": "chlorine atom", "spins": {"Cl": "doublet", "Cl⁺": "triplet", "Cl⁻": "singlet"}, "in_ωB97M-V_eV": {"adiabatic ionisation energy": 12.99, "adiabatic electron affinity": 3.59}}], "thresholds": [{"bond dissociation energy at 0 K": "ZrCl(OEt) → Zr(OEt) + Cl", "eV": {"ωB97M-V": 5.08, "PBE0-D3(BJ)": 5.32, "r²SCAN-D4": 5.38, "B2GP-PLYP-D3(BJ)": 5.19, "CCSD(T)": 4.98}, "agreement": "They agree on its sign, and span 0.40 eV (8% of ωB97M-V's).", "of_which_eV": {"zero-point": -0.03, "spin–orbit": -0.06}}, {"dissociative ionisation": "e⁻ + ZrCl(OEt) → Zr(OEt)⁺ + Cl + 2 e⁻", "eV": {"ωB97M-V": 11.03, "PBE0-D3(BJ)": 11.02, "r²SCAN-D4": 11.06, "B2GP-PLYP-D3(BJ)": 11.01, "CCSD(T)": 11.04}, "agreement": "They agree on its sign, and span 0.05 eV (0% of ωB97M-V's).", "of_which_eV": {"zero-point": -0.02, "spin–orbit": -0.04}, "dissociation_energy_of_ZrCl(OEt)⁺_into_these_in_ωB97M-V_eV": 4.71}, {"dissociative ionisation": "e⁻ + ZrCl(OEt) → Zr(OEt) + Cl⁺ + 2 e⁻", "eV": {"ωB97M-V": 18.07, "PBE0-D3(BJ)": 18.29, "r²SCAN-D4": 18.41, "B2GP-PLYP-D3(BJ)": 18.07, "CCSD(T)": 17.88}, "agreement": "They agree on its sign, and span 0.53 eV (3% of ωB97M-V's).", "of_which_eV": {"zero-point": -0.03, "spin–orbit": -0.04}, "dissociation_energy_of_ZrCl(OEt)⁺_into_these_in_ωB97M-V_eV": 11.75}, {"dissociative attachment": "e⁻ + ZrCl(OEt) → Zr(OEt)⁻ + Cl", "eV": {"ωB97M-V": 4.75, "PBE0-D3(BJ)": 4.8, "r²SCAN-D4": 4.87, "B2GP-PLYP-D3(BJ)": 4.97, "CCSD(T)": 4.65}, "agreement": "They agree on its sign, and span 0.32 eV (7% of ωB97M-V's).", "of_which_eV": {"zero-point": -0.06, "spin–orbit": -0.03}, "dissociation_energy_of_ZrCl(OEt)⁻_into_these_in_ωB97M-V_eV": 5.87}, {"dissociative attachment": "e⁻ + ZrCl(OEt) → Zr(OEt) + Cl⁻", "eV": {"ωB97M-V": 1.5, "PBE0-D3(BJ)": 1.8, "r²SCAN-D4": 1.81, "B2GP-PLYP-D3(BJ)": 1.68, "CCSD(T)": 1.46}, "agreement": "They agree on its sign, and span 0.35 eV (23% of ωB97M-V's).", "of_which_eV": {"zero-point": -0.03, "spin–orbit": -0.02}, "dissociation_energy_of_ZrCl(OEt)⁻_into_these_in_ωB97M-V_eV": 2.62}, {"ion pair": "e⁻ + ZrCl(OEt) → Zr(OEt)⁺ + Cl⁻ + e⁻", "eV": {"ωB97M-V": 7.44, "PBE0-D3(BJ)": 7.5, "r²SCAN-D4": 7.48, "B2GP-PLYP-D3(BJ)": 7.5, "CCSD(T)": 7.52}, "agreement": "They agree on its sign, and span 0.08 eV (1% of ωB97M-V's).", "of_which_eV": {"zero-point": -0.02, "spin–orbit": 0.0}}]}, {"parts": [{"species": "ZrCl", "name": "zirconium monochloride", "spins": {"ZrCl": "quartet", "ZrCl⁺": "triplet", "ZrCl⁻": "triplet"}, "in_ωB97M-V_eV": {"adiabatic ionisation energy": 6.52, "adiabatic electron affinity": 1.13}}, {"species": "OEt", "name": "ethoxyl radical", "spins": {"OEt": "doublet", "OEt⁺": "singlet", "OEt⁻": "singlet"}, "in_ωB97M-V_eV": {"adiabatic ionisation energy, to OEt⁺ (rearranged)": 6.28, "adiabatic electron affinity": 1.55}, "notes": ["OEt⁺ has 1 stretched or broken C–H bond (1.89 Å) and 1 new O–H contact at a bonding distance (0.98 Å).", "In the search's def2-SVP, the lowest form with the neutral's bonds is a triplet 3.9 eV higher, which may not be a minimum."]}], "thresholds": [{"bond dissociation energy at 0 K": "ZrCl(OEt) → ZrCl + OEt", "eV": {"ωB97M-V": 5.16, "PBE0-D3(BJ)": 5.01, "r²SCAN-D4": 4.98, "B2GP-PLYP-D3(BJ)": 5.4, "CCSD(T)": 5.45}, "agreement": "They agree on its sign, and span 0.47 eV (9% of ωB97M-V's).", "of_which_eV": {"zero-point": -0.16, "spin–orbit": 0.0}}, {"dissociative ionisation": "e⁻ + ZrCl(OEt) → ZrCl⁺ + OEt + 2 e⁻", "eV": {"ωB97M-V": 11.68, "PBE0-D3(BJ)": 11.63, "r²SCAN-D4": 11.64, "B2GP-PLYP-D3(BJ)": 11.86, "CCSD(T)": 11.93}, "agreement": "They agree on its sign, and span 0.30 eV (3% of ωB97M-V's).", "of_which_eV": {"zero-point": -0.15, "spin–orbit": 0.0}, "dissociation_energy_of_ZrCl(OEt)⁺_into_these_in_ωB97M-V_eV": 5.37}, {"dissociative ionisation": "e⁻ + ZrCl(OEt) → ZrCl + OEt⁺ (rearranged) + 2 e⁻", "eV": {"ωB97M-V": 11.44, "PBE0-D3(BJ)": 11.41, "r²SCAN-D4": 11.42, "B2GP-PLYP-D3(BJ)": 11.69, "CCSD(T)": 11.77}, "agreement": "They agree on its sign, and span 0.36 eV (3% of ωB97M-V's).", "of_which_eV": {"zero-point": -0.04, "spin–orbit": 0.0}, "dissociation_energy_of_ZrCl(OEt)⁺_into_these_in_ωB97M-V_eV": 5.12}, {"dissociative attachment": "e⁻ + ZrCl(OEt) → ZrCl⁻ + OEt", "eV": {"ωB97M-V": 4.03, "PBE0-D3(BJ)": 4.06, "r²SCAN-D4": 4.08, "B2GP-PLYP-D3(BJ)": 4.32, "CCSD(T)": 4.16}, "agreement": "They agree on its sign, and span 0.29 eV (7% of ωB97M-V's).", "of_which_eV": {"zero-point": -0.16, "spin–orbit": 0.0}, "dissociation_energy_of_ZrCl(OEt)⁻_into_these_in_ωB97M-V_eV": 5.15}, {"dissociative attachment": "e⁻ + ZrCl(OEt) → ZrCl + OEt⁻", "eV": {"ωB97M-V": 3.61, "PBE0-D3(BJ)": 3.55, "r²SCAN-D4": 3.48, "B2GP-PLYP-D3(BJ)": 3.79, "CCSD(T)": 3.8}, "agreement": "They agree on its sign, and span 0.32 eV (9% of ωB97M-V's).", "of_which_eV": {"zero-point": -0.15, "spin–orbit": 0.0}, "dissociation_energy_of_ZrCl(OEt)⁻_into_these_in_ωB97M-V_eV": 4.74}, {"ion pair": "e⁻ + ZrCl(OEt) → ZrCl⁺ + OEt⁻ + e⁻", "eV": {"ωB97M-V": 10.14, "PBE0-D3(BJ)": 10.17, "r²SCAN-D4": 10.15, "B2GP-PLYP-D3(BJ)": 10.25, "CCSD(T)": 10.28}, "agreement": "They agree on its sign, and span 0.14 eV (1% of ωB97M-V's).", "of_which_eV": {"zero-point": -0.15, "spin–orbit": 0.0}}]}], "notes": ["In ωB97M-V the lowest dissociative ionisation here is e⁻ + ZrCl(OEt) → Zr(OEt)⁺ + Cl + 2 e⁻, at 11.03 eV. It's the lowest in the other methods too.", "In ωB97M-V the lowest dissociative attachment here is e⁻ + ZrCl(OEt) → Zr(OEt) + Cl⁻, at 1.50 eV. It's the lowest in the other methods too."]}, "structures": [{"species": "ZrCl(OEt)", "spin": "triplet", "⟨S²⟩_in_ωB97M-V": 2.0, "spins_relaxed": ["singlet", "triplet"], "electronic_energies_of_other_low_spins_over_this_one_eV": {"singlet": {"ωB97M-V": 0.02, "PBE0-D3(BJ)": 0.12, "r²SCAN-D4": 0.12, "B2GP-PLYP-D3(BJ)": 0.1, "note": "This is a mixture of spins (⟨S²⟩ is 0.74 in ωB97M-V), so the pure singlet's gap may differ much."}}, "starts_relaxed": {"by the learned potential": 66, "by DFT": 6}, "in_ωB97X-D3(BJ)": {"parts": [{"part": "Zr", "count": 1, "Hirshfeld_charge_e": 0.47, "Hirshfeld_spin": 1.93}, {"part": "Cl", "count": 1, "distances_Å": {"Zr–Cl": 2.384}, "Hirshfeld_charge_e": -0.28, "Hirshfeld_spin": 0.04}, {"part": "OEt", "count": 1, "distances_Å": {"Zr–O": 1.909}, "Hirshfeld_charge_e": -0.19, "Hirshfeld_spin": 0.04}], "angles_degrees": {"Cl–Zr–O": [142]}, "zero_point_energy_eV": 1.942, "atoms_Å": "Zr 0.000 0.000 0.000; Cl -1.819 -1.345 -0.749; C -0.252 3.716 -1.088; C 1.028 3.053 -0.611; O 0.792 1.725 -0.207; H -0.998 3.727 -0.288; H -0.058 4.748 -1.393; H -0.669 3.176 -1.942; H 1.451 3.601 0.238; H 1.777 3.046 -1.410"}}, {"species": "ZrCl(OEt)⁺", "spin": "doublet", "⟨S²⟩_in_ωB97M-V": 0.75, "spins_relaxed": ["doublet", "quartet"], "starts_relaxed": {"by the learned potential": 48, "by DFT": 5}, "in_ωB97X-D3(BJ)": {"parts": [{"part": "Zr", "count": 1, "Hirshfeld_charge_e": 1.06, "Hirshfeld_spin": 0.98}, {"part": "Cl", "count": 1, "distances_Å": {"Zr–Cl": 2.275}, "Hirshfeld_charge_e": -0.09, "Hirshfeld_spin": 0.01}, {"part": "OEt", "count": 1, "distances_Å": {"Zr–O": 1.821}, "Hirshfeld_charge_e": 0.03, "Hirshfeld_spin": 0.01}], "angles_degrees": {"Cl–Zr–O": [110]}, "zero_point_energy_eV": 1.961, "atoms_Å": "Zr 0.000 0.000 0.000; Cl -2.104 -0.175 -0.849; C -0.531 3.519 -1.363; C 0.725 3.086 -0.644; O 0.619 1.694 -0.251; H -1.406 3.421 -0.718; H -0.434 4.568 -1.649; H -0.686 2.932 -2.271; H 0.893 3.647 0.275; H 1.612 3.155 -1.275"}}, {"species": "ZrCl(OEt)⁻", "spin": "doublet", "⟨S²⟩_in_ωB97M-V": 0.76, "spins_relaxed": ["doublet", "quartet"], "starts_relaxed": {"by the learned potential": 48, "by DFT": 6}, "in_ωB97X-D3(BJ)": {"parts": [{"part": "Zr", "count": 1, "Hirshfeld_charge_e": -0.21, "Hirshfeld_spin": 1.0}, {"part": "Cl", "count": 1, "distances_Å": {"Zr–Cl": 2.455}, "Hirshfeld_charge_e": -0.41, "Hirshfeld_spin": 0.01}, {"part": "OEt", "count": 1, "distances_Å": {"Zr–O": 1.951}, "Hirshfeld_charge_e": -0.38, "Hirshfeld_spin": 0.0}], "angles_degrees": {"Cl–Zr–O": [179]}, "zero_point_energy_eV": 1.92, "atoms_Å": "Zr 0.000 0.000 0.000; Cl 2.395 0.539 0.032; C -3.466 -1.814 -1.266; C -3.235 -0.792 -0.158; O -1.901 -0.438 -0.060; H -2.880 -2.716 -1.070; H -3.143 -1.405 -2.226; H -4.526 -2.086 -1.332; H -3.581 -1.208 0.801; H -3.844 0.104 -0.355"}}], "notes_on_the_results": {"doubts": ["The singlet of ZrCl(OEt) lies too close to its triplet to be sure of its spin.", "In the reference determinant of B2GP-PLYP-D3(BJ), Zr(OEt) is a mixture of spins (⟨S²⟩ is 0.95, against 0.75 for a pure doublet), which makes B2GP-PLYP-D3(BJ) less sure.", "In the reference determinant of B2GP-PLYP-D3(BJ), Zr(OEt)⁻ is a mixture of spins (⟨S²⟩ is 2.30, against 2.00 for a pure triplet), which makes B2GP-PLYP-D3(BJ) less sure.", "The doublet of ZrCl lies too close to its quartet to be sure of its spin.", "In the reference determinant of B2GP-PLYP-D3(BJ), ZrCl⁻ is a mixture of spins (⟨S²⟩ is 2.22, against 2.00 for a pure triplet), which makes B2GP-PLYP-D3(BJ) less sure.", "OEt keeps 1 imaginary mode, of up to 64i cm⁻¹, which pushing the atoms that way didn't remove.", "The lowest state of ZrCl(OEt)⁺ at the neutral's structure differs from the neutral's by more than one electron's orbital, so a spectrum's first strong band may be another's."]}, "run_times": ["search over shapes, conformers and spins, with the learned potential OrbMol-v2, 2 runs (9 to 10 atoms): 26 to 39 s each on 4 vCPUs (AMD EPYC, Intel Xeon).", "ωB97X-D3(BJ) relaxations of a neutral species, with its vibrations, and its single points in four functionals and with spin–orbit coupling, and its ions at that structure, its Hartree–Fock orbitals and its dipole in small fields, in PySCF (10 atoms): 1,828 s on 8 vCPUs (AMD EPYC).", "CCSD(T) in a quadruple-zeta basis, in PySCF, 6 runs (10 atoms): 759 to 2,671 s each on 16 vCPUs (AMD EPYC).", "search over the ions' shapes, conformers and spins, with the learned potential OrbMol-v2, 3 runs (8 to 10 atoms): 44 to 68 s each on 4 vCPUs (AMD EPYC, Intel Xeon).", "ωB97X-D3(BJ) relaxations of a cation, with its vibrations, and its single points in four functionals and with spin–orbit coupling, in PySCF (10 atoms): 814 s on 8 vCPUs (AMD EPYC).", "ωB97X-D3(BJ) relaxations of an anion, with its vibrations, and its single points in four functionals and with spin–orbit coupling, in PySCF (10 atoms): 1,809 s on 8 vCPUs (AMD EPYC).", "ωB97X-D3(BJ) relaxations of a neutral species, with its vibrations, and its single points in four functionals and with spin–orbit coupling, and its ions at that structure, its Hartree–Fock orbitals and its dipole in small fields, in PySCF, 4 runs (1 to 9 atoms): 20 to 1,630 s each on 4 vCPUs (AMD EPYC, Intel Xeon).", "CCSD(T) in a quadruple-zeta basis, in PySCF, 6 runs (9 atoms): 342 to 1,180 s each on 8 vCPUs (AMD EPYC, Intel Xeon).", "ωB97X-D3(BJ) relaxations of a cation, with its vibrations, and its single points in four functionals and with spin–orbit coupling, in PySCF, 4 runs (1 to 9 atoms): 14 to 602 s each on 4 vCPUs (AMD EPYC, Intel Xeon).", "ωB97X-D3(BJ) relaxations of an anion, with its vibrations, and its single points in four functionals and with spin–orbit coupling, in PySCF, 4 runs (1 to 9 atoms): 13 to 1,526 s each on 4 vCPUs (AMD EPYC, Intel Xeon).", "CCSD(T) in a quadruple-zeta basis, in PySCF, 9 runs (1 to 8 atoms): 6 to 272 s each on 4 vCPUs (AMD EPYC, Intel Xeon)."]}